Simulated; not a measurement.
{"formula": "CaY3As4", "space_group": "P2/c", "property": "Bader charges", "method": {"name": "r²SCAN+rVV10, with Bader's analysis of the density", "program": "our DFT code", "known_error": "In our tests on over 100 crystals, our DFT code's and VASP's mean charges of an element differed by 0.01 e in the median, and by about 0.3 e at most, in perchlorates, where our DFT code's match a calculation with all the electrons."}, "notes": ["A Bader charge is not an oxidation state: in a salt it's usually smaller, and in an alloy it also counts how the atoms share the space.", "Our own script averages the atoms' charges, and gives any maximum of the density on a bond between two like atoms of a non-metal or metalloid to those atoms.", "Electrons between the atoms, as in an electride, count as an atom's unless the density has a maximum there."], "values": {"mean_charges_e": {"Ca": 1.42, "Y": 1.82, "As": -1.72}, "mean_basin_volumes_Å3": {"Ca": 13.7, "Y": 15.6, "As": 34.6}}, "structure": {"cell": {"a": 7.153, "b": 8.271, "c": 7.142, "beta": 109.56}, "sites": [["Ca", "2e", 0, 0.1236, 0.25], ["Y", "2e", 0, 0.6263, 0.25], ["Y", "2f", 0.5, 0.3742, 0.25], ["Y", "2f", 0.5, 0.8762, 0.25], ["As", "4g", 0.2518, 0.3787, 0.5036], ["As", "4g", 0.2574, 0.1292, 0.999]], "relaxed_in": "r²SCAN+rVV10", "starting_structure": "a calculated one from the Alexandria database"}, "ground_state": {"method": "r²SCAN+rVV10", "program": "our DFT code", "energy_above_hull_meV_per_atom": 60, "magnetic_order": "none"}, "run_times": {"this_property": ["Our DFT code, r²SCAN+rVV10 single point with Bader charges (16 atoms, 210 k-points): 32 s on 16 vCPUs (Intel Xeon)."]}}